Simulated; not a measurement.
{"formula": "Ti5NbRh2", "space_group": "I4/mmm", "property": "plasma frequency and Fermi velocity", "method": {"name": "r²SCAN", "program": "The DFT code and BoltzTraP2 26.3.1", "known_error": "In our tests on 28 metals, its plasma frequencies missed the measured ones by 13% in the median and were mostly too high, most of all in the magnets Fe and FeSn, at 1.7 and 2.6 times the measured."}, "notes": ["BoltzTraP2 interpolated the bands from 6743 irreducible k-points. The sums over the Fermi surface are at 300 K, without spin–orbit coupling, averaged over magnetic domains. The plasma frequency is Drude's, unscreened. All electrons are taken to have one mean free path λ, which isn't calculated. Correlations that make electrons heavier are left out.", "These are the figures of the magnetic order that is given, and can change much with that order.", "The remaining notes are on the crystal's structure and ground state.", "r²SCAN can give a metal moments that are too large, or that the real one lacks, and can choose the wrong order."], "caution": "The crystal's structure or ground state is in some doubt; see the notes after the results.", "values": {"plasma_frequency_eV": 3.62, "rms_fermi_velocity_1e5_m_per_s": 3.25, "resistivity_times_mean_free_path_1e-16_ohm_m2": 13.6, "lowest_plasma_frequency_eV": 3.3, "highest_plasma_frequency_eV": 4.2, "resistivity_times_mean_free_path_along_best_axis_1e-16_ohm_m2": 9.53, "resistivity_times_mean_free_path_along_worst_axis_1e-16_ohm_m2": 17.3}, "structure": {"cell": {"a": 6.365, "c": 6.21}, "sites": [["Ti", "2a", 0, 0, 0], ["Ti", "8f", 0.25, 0.25, 0.25], ["Nb", "2b", 0, 0, 0.5], ["Rh", "4c", 0, 0.5, 0]], "relaxed_in": "r²SCAN", "starting_structure": "a calculated one from the Alexandria database"}, "ground_state": {"method": "r²SCAN", "program": "dft", "energy_above_hull_meV_per_atom": 68, "magnetic_order": "antiferromagnetic"}, "notes_on_the_results": {"notes": ["The plasma frequency is 3.30 eV in the ab plane and 4.20 along c, with a root mean square of 3.62. On their own k-mesh, these sums have 0.75 states per eV and atom at the Fermi level.", "The resistivity times λ is 17.3 × 10⁻¹⁶ Ω m² in the ab plane and 9.53 along c, with a harmonic mean of 13.6.", "The remaining notes are on the crystal's structure and ground state.", "The crystal's relaxation began in space group I4mm with 8 atoms in the primitive cell, and ended within 0.03 Å of the higher symmetry of space group I4/mmm.", "In its magnetic order, a distortion strains the crystal by up to 0.5%, which is averaged out in the structure that is given."]}, "run_times": {"this_property": ["r²SCAN single point with band energies, 33 runs (16 atoms, 360 k-points, spin-polarised): from 54 s (bands at 60 k-points) to 3.9 min (bands at 422 k-points) on 16 vCPUs, summing to 77 min.", "BoltzTraP2, band interpolation and Boltzmann transport, 5 runs (16 atoms, 30 bands): from 8 s (60 irreducible k-points) to 70 s (2,475 irreducible k-points) on 4 vCPUs (AMD EPYC), summing to 1.9 min.", "BoltzTraP2, band interpolation and Boltzmann transport (16 atoms, 30 bands, 6,743 irreducible k-points): 3.0 min on 32 vCPUs (AMD EPYC).", "Together these used 22 vCPU-hours."]}}